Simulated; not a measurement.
{"formula": "ZrSe", "space_group": "P6_3/mmc", "property": "orbital make-up of the electronic states", "method": {"name": "r²SCAN, with Löwdin's projections of the states", "program": "our DFT code", "known_error": "In our tests on 61 crystals, our DFT code and VASP agreed within 0.05 eV on a centre and 1 point on a share nine times in ten, but another choice of orbitals often changes a share by 10 to 60% of itself, and typically moves a centre by 0.1 eV, or by 0.3 for an early metal's d and 0.7 for a metal's p."}, "notes": ["Our DFT code projects the states on free atoms' orbitals, made orthogonal by Löwdin's method, and our own script averages over energy, so counts and shares are approximate.", "A shell's centre is the mean energy of the middle 80% of its filled states, over all its element's atoms, and its marks are the means around their 10% and 90% points. Its count includes its share of the bonds, so a formally empty shell has one too.", "Energies are from the Fermi level, and states are counted down to −17 eV. A shell may have gaps between its marks, so its centre is a mean and needn't be a level. Weight in a distant band can pull a mark far out, and the centre too.", "Densities of states are of both spins, and are converged to about 5%, except beside narrow peaks and in dips. Those at the Fermi level are averaged over about 0.1 eV, so beside a steep edge they take in its tail.", "The rest of the states lies in shells that aren't named, such as most elements' outer s, or in no orbital, as between the atoms. Most metals' empty p shells aren't projected on, so their neighbours' counts and shares take in part of that weight.", "These states are calculated without spin–orbit coupling, which would split Se 4p."], "structure": {"cell": {"a": 3.523, "c": 7.431}, "sites": [["Zr", "2a", 0, 0, 0], ["Se", "2c", "1/3", "2/3", 0.25]], "relaxed_in": "r²SCAN", "starting_structure": "a calculated one from the Alexandria database"}, "values": {"filled_shells": {"Zr 4d": {"electrons_per_atom": 3.2, "centre_eV": -2.88, "lower_mark_eV": null, "upper_mark_eV": -0.5}, "Se 4p": {"electrons_per_atom": 4.4, "centre_eV": -5.1, "lower_mark_eV": -6.6, "upper_mark_eV": -3.3}}, "states_at_the_fermi_level_per_eV_per_atom": 0.36, "mean_states_per_eV_per_atom_in_ranges_from_the_fermi_level": {"−1.5 to 0 eV": 0.54, "−0.3 to 0 eV": 0.3, "0 to 0.3 eV": 0.37, "0 to 1.5 eV": 0.66}, "shares_at_the_fermi_level_percent": {"Zr 4d": 89, "Se 4p": 5, "the rest": 5}, "states_at_the_fermi_level_per_eV_per_atom_of_its_element": {"Zr 4d": 0.64, "Se 4p": 0.039}}, "ground_state": {"method": "r²SCAN", "program": "our DFT code", "energy_above_hull_meV_per_atom": 104, "magnetic_order": "none"}, "notes_on_the_results": {"notes": ["Part of Zr 4d lies far down, among the s bands, which pull its lower mark down to −8.5 eV, so that isn't given as a value.", "Within 1.5 eV of the Fermi level the density of states, per eV and atom and averaged over about 0.1 eV, is highest (0.84) at +1.20 eV. Within 1.5 eV of the Fermi level it is lowest (0.26) at −0.25 eV.", "The remaining notes are on the crystal's structure and ground state.", "The crystal lies 104 meV per atom above another structure of this formula, one from the Materials Project in space group P-6m2."]}, "run_times": {"this_property": ["Our DFT code, r²SCAN single point with density of states (4 atoms, 720 k-points, 3,969-point k-mesh for the density of states): 21 s on 4 vCPUs (AMD EPYC)."]}}